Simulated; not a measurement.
{"formula": "YbIn2Se4", "space_group": "Cccm", "property": "a calculation that gave no result", "of": {"calculation": "the electrons' response", "settings": {"functional": "hse06"}}, "method": {"name": "the electrons' response in HSE06, for the crystal as relaxed in r²SCAN+rVV10", "program": "dft"}, "notes": ["The remaining notes are on the crystal's structure and ground state.", "r²SCAN binds trivalent Yb too weakly, by about 0.6 eV for each Yb atom beyond its usual error, and divalent YbCl₂ by 0.4, in our tests against measurement.", "r²SCAN puts ytterbium's filled 4f states too high, so the real gap may be much wider than r²SCAN's."], "structure": {"cell": {"a": 6.792, "b": 10.431, "c": 10.553}, "sites": [["Yb", "4a", 0, 0, 0.25], ["In", "8l", 0.0049, 0.2808, 0], ["Se", "8k", 0.25, 0.25, 0.1889], ["Se", "8l", 0.2114, 0.936, 0]], "relaxed_in": "r²SCAN+rVV10", "starting_structure": "a calculated one from the Materials Project"}, "ground_state": {"method": "r²SCAN+rVV10", "program": "dft", "energy_above_hull_meV_per_atom": 40, "magnetic_order": "none"}, "notes_on_the_results": {"notes": ["The hybrid's run starts from a semilocal one with whole bands filled, and that did not reach self-consistency, as can happen where it has no gap.", "The remaining notes are on the crystal's structure and ground state.", "Spin–orbit coupling takes the ground state's density of states at the Fermi level from 0.00 to 5.67 per eV per atom."]}, "run_times": {"this_calculation": ["HSE06 single point (14 atoms, 24 k-points): 1.9 min on 16 vCPUs (AMD EPYC).", "HSE06 DFPT permittivity and Born charges with their ground state, with its SCF unconverged, 2 runs (14 atoms, 24 k-points): 2.3 to 2.6 min each on 32 vCPUs (Intel Xeon).", "Together these used 3.1 vCPU-hours."]}}